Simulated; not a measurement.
{"formula": "Ta5FeRu4", "space_group": "P4/mmm", "property": "plasma frequency and Fermi velocity", "method": {"name": "r²SCAN", "program": "The DFT code and BoltzTraP2 26.3.1", "known_error": "In our tests on 28 metals, its plasma frequencies missed the measured ones by 13% in the median and were mostly too high, most of all in the magnets Fe and FeSn, at 1.7 and 2.6 times the measured."}, "notes": ["BoltzTraP2 interpolated the bands from 2189 irreducible k-points. The sums over the Fermi surface are at 300 K, without spin–orbit coupling. The plasma frequency is Drude's, unscreened. All electrons are taken to have one mean free path λ, which isn't calculated. Correlations that make electrons heavier are left out.", "These are the figures of the magnetic order that is given, and can change much with that order.", "The remaining notes are on the crystal's structure and ground state.", "r²SCAN puts the magnetic metals Cr, Fe and Co too low in energy beside many of their compounds, so one that has been made can seem unstable, most of all where that element is among its competing phases.", "r²SCAN can give a metal moments that are too large, or that the real one lacks, and can choose the wrong order."], "structure": {"cell": {"a": 3.074, "c": 16.428}, "sites": [["Ta", "1a", 0, 0, 0], ["Ta", "2g", 0, 0, 0.2052], ["Ta", "2g", 0, 0, 0.4075], ["Fe", "1d", 0.5, 0.5, 0.5], ["Ru", "2h", 0.5, 0.5, 0.1119], ["Ru", "2h", 0.5, 0.5, 0.3044]], "relaxed_in": "r²SCAN", "starting_structure": "a calculated one from the Alexandria database"}, "values": {"plasma_frequency_eV": 3.99, "rms_fermi_velocity_1e5_m_per_s": 4.02, "resistivity_times_mean_free_path_1e-16_ohm_m2": 14.5, "lowest_plasma_frequency_eV": 2.69, "highest_plasma_frequency_eV": 4.5, "resistivity_times_mean_free_path_along_best_axis_1e-16_ohm_m2": 11.5, "resistivity_times_mean_free_path_along_worst_axis_1e-16_ohm_m2": 30.2, "spin_polarisation_of_current_percent": 5}, "ground_state": {"method": "r²SCAN", "program": "dft", "energy_above_hull_meV_per_atom": 49, "magnetic_order": "ferromagnetic"}, "notes_on_the_results": {"notes": ["The plasma frequency is 4.50 eV in the ab plane and 2.69 along c, with a root mean square of 3.99.", "The resistivity times λ is 11.5 × 10⁻¹⁶ Ω m² in the ab plane and 30.2 along c, with a harmonic mean of 14.5.", "The mean plasma frequency is 2.90 eV for the majority spin and 2.74 eV for the minority spin, which add in squares. In these sums the two spins have 0.42 and 0.16 states per eV and atom, with root-mean-square velocities of 3.43 and 5.28 × 10⁵ m/s. With one relaxation time, the current's spin polarisation is 5%, in favour of the majority spin."]}, "run_times": {"this_property": ["r²SCAN single point with band energies, 14 runs (10 atoms, 1,024 k-points, spin-polarised): from 24 s (bands at 63 k-points) to 50 s (bands at 320 k-points) on 16 vCPUs (AMD EPYC), summing to 8.9 min.", "BoltzTraP2, band interpolation and Boltzmann transport, 5 runs (10 atoms): from 6 s (22 bands, 63 irreducible k-points) to 43 s (23 bands, 2,189 irreducible k-points) on 4 vCPUs (AMD EPYC), summing to 82 s.", "Together these used 2.5 vCPU-hours."]}}